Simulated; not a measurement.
{"formula": "ScRhGe", "space_group": "Pnma", "property": "surface energy and work function", "of": {"face": "(0 0 1)", "termination": "Sc, with Ge at 0.61 Å beneath it as cut"}, "method": {"name": "r²SCAN on a slab", "program": "dft", "known_error": "In our r²SCAN tests, work functions were 0.2 eV too low on average and up to 0.7 (37 faces of 16 crystals), and five elements' mean surface energies within 21% of measurement; compounds' are untested."}, "notes": ["The surface stress is rough: in our test on one face of a metal, it went from 0.8 to 1.9 N/m with the mesh and the thickness.", "The cut breaks 22.2 Sc–Rh (2.87 to 2.94 Å), 14.8 Sc–Ge (2.85 Å), 7.4 Rh–Ge (2.53 Å) and 7.4 Sc–Sc (3.37 Å) bonds per nm², for the two new faces together.", "The slab is bare and stoichiometric. A learned potential (PET-OMat) chose its cut and starting positions, from which r²SCAN relaxed it. A reconstruction may have been missed, and no other thickness was tried."], "structure": {"cell": {"a": 6.548, "b": 4.128, "c": 7.387}, "sites": [["Sc", "4c", 0.0113, 0.25, 0.1956], ["Rh", "4c", 0.1557, 0.25, 0.5625], ["Ge", "4c", 0.2783, 0.25, 0.8867]], "relaxed_in": "r²SCAN", "starting_structure": "a calculated one from the Materials Project", "slab": {"atoms": 24, "thickness_A": 14.8, "surface_cell": {"a": 4.13, "b": 6.55, "gamma": 90.0}}}, "values": {"surface_energy_J_per_m2": 1.87, "work_function_eV": 3.04, "tensile_surface_stress_averaged_over_directions_N_per_m": 0.8, "outer_atoms_move_out_from_slab_middle_A": {"Sc": -0.29}}, "ground_state": {"method": "r²SCAN", "program": "dft", "energy_above_hull_meV_per_atom": 0, "magnetic_order": "none"}, "run_times": {"this_property": ["The learned potential PET-OMat, first guess at the structure, which DFT may not use (12 atoms): 9 s on 4 vCPUs (AMD EPYC).", "The learned potential PET-OMat, screening and relaxations of candidate slabs, 3 runs (at most 112 atoms): from 32 s (1 face) to 3.1 min (13 faces) on 16 vCPUs, summing to 4.5 min.", "r²SCAN relaxation in a fixed cell, 3 runs (cell with vacuum): from 32 s (24 atoms, 45 k-points, 6 steps) to 51 s (36 atoms, 36 k-points, 5 steps) on 16 vCPUs (AMD EPYC), summing to 2.1 min.", "r²SCAN single point, 6 runs: from 20 s (12 atoms, 1,134 k-points) to 56 s (36 atoms, 84 k-points, cell with vacuum) on 16 vCPUs (AMD EPYC), summing to 3.3 min.", "Together these used 2.6 vCPU-hours.", "These runs were for 3 cuts of its faces together."]}}